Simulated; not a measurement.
{"formula": "La4GeSe2S", "space_group": "Imma", "property": "plasma frequency and Fermi velocity", "method": {"name": "r²SCAN+rVV10", "program": "The DFT code and BoltzTraP2 26.3.1", "known_error": "In our tests on 28 metals, its plasma frequencies missed the measured ones by 13% in the median and were mostly too high, most of all in the magnets Fe and FeSn, at 1.7 and 2.6 times the measured."}, "notes": ["BoltzTraP2 interpolated the bands from 10648 irreducible k-points. The sums over the Fermi surface are at 300 K, without spin–orbit coupling. The plasma frequency is Drude's, unscreened. All electrons are taken to have one mean free path λ, which isn't calculated. Correlations that make electrons heavier are left out."], "values": {"plasma_frequency_eV": 3.62, "rms_fermi_velocity_1e5_m_per_s": 5.97, "resistivity_times_mean_free_path_1e-16_ohm_m2": 23.2, "lowest_plasma_frequency_eV": 3.57, "highest_plasma_frequency_eV": 3.66, "resistivity_times_mean_free_path_along_best_axis_1e-16_ohm_m2": 22.6, "resistivity_times_mean_free_path_along_worst_axis_1e-16_ohm_m2": 23.7}, "structure": {"cell": {"a": 8.592, "b": 8.62, "c": 12.167}, "sites": [["La", "8h", 0, 0.0073, 0.7542], ["La", "8i", 0.2441, 0.25, 0.9967], ["Ge", "4a", 0, 0, 0], ["Se", "4b", 0, 0, 0.5], ["Se", "4c", 0.25, 0.25, 0.25], ["S", "4d", 0.25, 0.25, 0.75]], "relaxed_in": "r²SCAN+rVV10", "starting_structure": "a calculated one from the Alexandria database"}, "ground_state": {"method": "r²SCAN+rVV10", "program": "dft", "energy_above_hull_meV_per_atom": 9, "magnetic_order": "none"}, "notes_on_the_results": {"notes": ["The plasma frequency is 3.66 eV along a, 3.64 along c and 3.57 along b, with a root mean square of 3.62. On their own k-mesh, these sums have 0.40 states per eV and atom at the Fermi level.", "The resistivity times λ is 22.6 × 10⁻¹⁶ Ω m² along a, 23.4 along b and 23.7 along c, with a harmonic mean of 23.2."]}, "run_times": {"this_property": ["r²SCAN+rVV10 single point with band energies, 22 runs (16 atoms, 5×5×5 k-mesh): from 19 s (bands at 38 k-points) to 2.9 min (bands at 1,331 k-points) on 16 vCPUs (AMD EPYC), summing to 39 min.", "BoltzTraP2, band interpolation and Boltzmann transport, 5 runs (16 atoms, 6 bands): from 3 s (38 irreducible k-points) to 10 s (1,331 irreducible k-points) on 4 vCPUs (AMD EPYC), summing to 23 s.", "BoltzTraP2, band interpolation and Boltzmann transport, 2 runs (16 atoms, 6 bands): 44 s (3,736 irreducible k-points) and 6.4 min (10,648 irreducible k-points) on 32 vCPUs (AMD EPYC).", "Together these used 14 vCPU-hours."]}}